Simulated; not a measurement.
{"formula": "K3BrF2", "space_group": "Immm", "property": "refractive index and optical absorption", "method": {"name": "r²SCAN+rVV10 by independent particles, moved to HSE06's gap, without excitons, local fields, phonons or spin–orbit coupling", "program": "dft", "known_error": "In our tests on 54 crystals with direct gaps over 1.2 eV, it missed the refractive index measured below the gap by 3% on average, while Abbe numbers were about a quarter too high, and absorption near the edge was often only half the measured."}, "notes": ["The onsets rest on HSE06's gap, which is too narrow in such halides, and leave out excitons, which lower a real edge and so take back part of that error. In our tests on five, that gap lay from 1.5 eV under the measured edge of absorption to 0.3 above it.", "The remaining notes are on the crystal's structure and ground state.", "The gap of a halide in r²SCAN+rVV10 is typically 25 to 35% too narrow, by our tests."], "caution": "Some of these results are doubtful; see the notes after them.", "structure": {"cell": {"a": 4.262, "b": 5.201, "c": 13.304}, "sites": [["K", "2a", 0, 0, 0], ["K", "4j", 0.5, 0, 0.2976], ["Br", "2c", 0.5, 0.5, 0], ["F", "4i", 0, 0, 0.1902]], "relaxed_in": "r²SCAN+rVV10", "starting_structure": "a calculated one from the Alexandria database"}, "values": {"refractive_index_at_long_wavelengths": 1.5, "electronic_permittivity": 2.25, "refractive_index_at_589_nm": 1.51, "refractive_index_at_589_nm_by_polarisation": {"along a": 1.52, "along b": 1.52, "along c": 1.51}, "birefringence_at_long_wavelengths": 0.009, "birefringence_at_589_nm": 0.01, "abbe_number": 51, "onset_of_direct_absorption_at_1_per_μm_eV": 6.18, "onset_above_band_gap_eV": 0.16, "onset_of_direct_absorption_at_10_per_μm_eV": 7.03, "direct_absorption_at_589_nm_per_μm": 0, "efficiency_of_an_ideal_solar_cell_0.5_μm_thick_by_direct_absorption_percent": 0.0}, "ground_state": {"method": "r²SCAN+rVV10", "program": "dft", "energy_above_hull_meV_per_atom": 27, "magnetic_order": "none"}, "notes_on_the_results": {"notes": ["Every transition is moved up by 0.74 eV, which makes the least direct gap 6.03 eV, as in HSE06. That is also its band gap.", "The transition across r²SCAN+rVV10's least direct gap, at Γ, is allowed: its Kane energy 2|p|²/m is 1.25 eV, as a mean over polarisations (3.7 along a, 0.00 along b and 0.00 along c).", "Some polarisation reaches 1 per μm at 6.05 eV, and at 6.40 eV all of them do, a spread of 0.35 eV. By axis, it is first reached at 6.05 eV along a, 6.39 eV along b and 6.40 eV along c.", "Up to 13 eV, the mean ε₂, smoothed by 0.1 eV, has peaks of 2.4 at 8.7 eV, 2.9 at 9.6 eV and 2.1 at 11.0 eV.", "Spin–orbit coupling, which is left out, narrows the band gap by 0.07 eV, and may move the onsets by as much."]}, "run_times": {"this_property": ["HSE06 single point with band energies (6 atoms, 48 k-points, bands at 2 k-points): 7 s on 16 vCPUs (Intel Xeon).", "r²SCAN+rVV10 single point with independent-particle optics (6 atoms, 144 k-points, 52 bands, k·p interpolation between the k-points): 35 s on 4 vCPUs (Intel Xeon).", "r²SCAN+rVV10 single point with independent-particle optics (6 atoms, 144 k-points, 1 k-point for the optics, 16 empty bands): 23 s on 4 vCPUs (Intel Xeon).", "Together these used 5.7 vCPU-minutes."]}}